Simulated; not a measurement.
{"formula": "KPb2Cl5", "space_group": "P2_1/c", "property": "relaxed structure and formation energy", "method": {"name": "r²SCAN+rVV10", "program": "dft"}, "notes": ["A learned potential took the relaxation's first steps, and DFT finished it. No distortion of lower symmetry was looked for, except any that an order of spins or orbitals brings, so the crystal may be unstable against one.", "The values with spin–orbit coupling rest on a further run, with no atom moved. All the others leave it out. In our tests on four compounds of Pb, formation energies lay 0.12 eV per atom below measured enthalpies on average without the coupling, and 0.03 below with it.", "The hull is built from a list of measured and predicted phases of these elements, in the same method. Most of those were relaxed by a learned potential and then loosely by DFT, which in a few left the potential's cell as it was.", "Without spin–orbit coupling, which lowers free atoms of Tl, Pb, Bi and Po, the cohesive energy is too high.", "A label such as Pb1 counts that element's sites, in the structure's order.", "The formation energy is relative to bcc K, fcc Pb and Cl₂ molecules.", "Without spin–orbit coupling, the gap in r²SCAN+rVV10 of a halide of Tl or Pb is typically about 10% too narrow.", "With spin–orbit coupling a gap in r²SCAN+rVV10 is usually too narrow, so it needn't be nearer the real one than the gap without."], "caution": "Some of these results are doubtful; see the notes after them.", "structure": {"cell": {"a": 8.811, "b": 7.871, "c": 12.409, "beta": 89.99}, "sites": [["K", "4e", 0.0089, 0.0514, 0.3302], ["Pb", "4e", 0.2449, 0.5689, 0.4931], ["Pb", "4e", 0.4934, 0.5123, 0.1752], ["Cl", "4e", 0.0422, 0.1787, 0.0843], ["Cl", "4e", 0.2638, 0.689, 0.7222], ["Cl", "4e", 0.2701, 0.1558, 0.8112], ["Cl", "4e", 0.2747, 0.5386, 0.9988], ["Cl", "4e", 0.4571, 0.1671, 0.0978]], "relaxed_in": "r²SCAN+rVV10", "before_relaxation": {"source": "a calculated one from the Materials Project", "space_group": "P2_1/c", "cell": {"a": 8.872, "b": 7.989, "c": 12.564, "beta": 90.14}, "sites": [["K", "4e", 0.0095, 0.0488, 0.329], ["Pb", "4e", 0.2446, 0.5666, 0.4942], ["Pb", "4e", 0.4905, 0.5016, 0.1747], ["Cl", "4e", 0.0412, 0.1787, 0.0812], ["Cl", "4e", 0.264, 0.6889, 0.7196], ["Cl", "4e", 0.2674, 0.1532, 0.8112], ["Cl", "4e", 0.2786, 0.5404, 0.9979], ["Cl", "4e", 0.4577, 0.1645, 0.1001]]}}, "values": {"formation_energy_eV_per_atom": -1.688, "energy_above_hull_meV_per_atom": 0, "cohesive_energy_eV_per_atom": 3.4, "band_gap_eV": 4.03, "gap_is_direct": false, "least_direct_gap_eV": 4.16, "density_g_per_cm3": 4.87, "volume_Å3_per_atom": 26.89, "magnetic_order": "none", "formation_energy_with_spin_orbit_eV_per_atom": -1.608, "band_gap_with_spin_orbit_eV": 3.39, "least_direct_gap_with_spin_orbit_eV": 3.47, "dimensions_of_bonding": 3, "is_polar": false, "nearest_neighbours_Å": {"Pb–Cl": 2.84, "K–Cl": 3.15}, "neighbours": {"K": "9 Cl at 3.15 to 3.81 Å", "Pb1": "7 Cl at 2.84 to 3.10 Å", "Pb2": "8 Cl at 2.90 to 3.35 Å", "Cl1": "2 Pb at 2.84 and 2.87 Å and 3 K (1 at 3.15, 1 at 3.23 and 1 at 3.81 Å)", "Cl2": "3 Pb (1 at 2.95, 1 at 3.00 and 1 at 3.16 Å) and 2 K at 3.22 and 3.23 Å", "Cl3": "3 Pb (1 at 2.88, 1 at 2.91 and 1 at 3.35 Å, the nearest two 103° apart) and 2 K at 3.27 and 3.43 Å", "Cl4": "3 Pb (1 at 2.92, 1 at 3.00 and 1 at 3.10 Å) and 2 K at 3.22 and 3.28 Å", "Cl5": "4 Pb at 2.90 to 3.10 Å"}, "lowest_mixture_of_other_formulas": [{"formula": "PbCl2", "space_group": "Pnma", "share_of_atoms": 0.625, "formation_energy_eV_per_atom": -1.464, "structure_is_from": "the Materials Project"}, {"formula": "K3PbCl5", "space_group": "Pnma", "share_of_atoms": 0.375, "formation_energy_eV_per_atom": -2.026, "structure_is_by_analogy": true}], "energy_above_that_mixture_meV_per_atom": -13}, "measured": ["Measured at an unlisted temperature: a = 8.864 Å, b = 7.932 Å, c = 12.491 Å and β = 90.15° (Schlüter et al., Neues Jahrbuch für Mineralogie - Abhandlungen Journal of Mineralogy and Geochemistry, 2005; COD 9015965). The relaxed volume is 2.0% smaller. In the measured cell, the relaxed fractional coordinates put the farthest atom 0.41 Å from its measured place.", "Measured: band gap 4.79 eV (monoclinic).", "Measured: density 4.629 g/cm³ (monoclinic).", "Measured: density 4.63 g/cm³ (monoclinic).", "Measured: volume 27.44 Å³/atom (diffraction)."], "notes_on_the_results": {"notes": ["Through its 7 Cl, Pb1 shares edges with 6 Pb, and corners with 2 Pb. Through its 8 Cl, Pb2 shares faces with 2 Pb, edges with 5 Pb, and corners with 2 Pb. That count leaves out K.", "Another structure of this formula, one from the Materials Project in space group Pna2_1, lies 14 meV per atom above the crystal.", "The relaxed crystal is itself among the listed phases, one from the Materials Project, and the Materials Project or the COD lists a sample in its space group.", "No moments survive from a start with parallel spins.", "The band gap is indirect, from Γ to a point near k = (0.06, 0.39, 0.33). The least direct gap lies at a point near k = (0.12, 0.21, 0.14). Here k is in the reciprocal axes of the conventional cell.", "Its band edges weren't searched for again with spin–orbit coupling, so its gap with that may be too wide."], "on_the_method": {"known_error": "On compounds with a large volume per atom in our tests, it missed measured formation enthalpies by 0.06 eV per atom and volumes by 1.7% on average. Its competing phases and elements may have used any of our builds. Put on one zero, their energies agreed within 0.13 meV per atom in nine of ten, but about one magnetic run in fifty ended in another state."}}, "run_times": {"relaxation_and_ground_state": ["The learned potential PET-MAD, first guess at the structure, which DFT may not use (32 atoms): 11 s on 4 vCPUs (AMD EPYC).", "r²SCAN+rVV10 single point (32 atoms, 12 k-points, spin-polarised): 15 s on 16 vCPUs (AMD EPYC).", "r²SCAN+rVV10 single point (32 atoms, 8 k-points): 16 s on 4 vCPUs (AMD EPYC).", "r²SCAN+rVV10 relaxation, 2 runs (32 atoms): 19 s (12 k-points, 6 steps) and 20 s (48 k-points, 2 steps) on 16 vCPUs (AMD EPYC).", "r²SCAN+rVV10 single point with band energies, 3 runs (32 atoms, 18 k-points): from 23 s (bands at 44 k-points) to 45 s (bands at 59 k-points) on 16 vCPUs (AMD EPYC), summing to 98 s.", "r²SCAN+rVV10+SOC single point with band energies (32 atoms, 8 k-points, bands at 16 k-points): 42 s on 16 vCPUs (AMD EPYC).", "Together these used 54 vCPU-minutes."]}}